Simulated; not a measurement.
{"formula": "Na3Mg2SbS6", "space_group": "C2/m", "property": "effective masses", "method": {"name": "r²SCAN without spin–orbit coupling or phonons, as the bare bands' conductivity masses, averaged over each edge's carriers at 300 K", "program": "The DFT code and BoltzTraP2 26.3.1", "known_error": "In our tests against HSE06 with spin–orbit coupling, r²SCAN's mean masses were 8% off for the electrons of 12 semiconductors and 13% off for the holes of nine, which were mostly too light."}, "notes": ["A carrier's mass is the harmonic mean over directions.", "The distance to the next band is the least at one k-point, among the states within 0.1 eV of the edge.", "Coordinates of k are in the reciprocal axes of the conventional cell.", "The remaining notes are on the crystal's structure and ground state.", "The gap in r²SCAN is typically 20 to 30% too narrow, by our tests."], "structure": {"cell": {"a": 6.502, "b": 11.26, "c": 6.936, "beta": 108.25}, "sites": [["Na", "2a", 0, 0, 0], ["Na", "4g", 0, 0.3343, 0], ["Mg", "4h", 0, 0.1667, 0.5], ["Sb", "2d", 0, 0.5, 0.5], ["S", "4i", 0.2497, 0, 0.7131], ["S", "8j", 0.2324, 0.339, 0.7155]], "relaxed_in": "r²SCAN", "starting_structure": "a calculated one from the Alexandria database"}, "values": {"electron_mass_mₑ": 1.1, "electron_masses_by_direction_mₑ": {"at 8° from the normal to the bc plane": 0.72, "along b": 1.1, "at 8° from c": 2.1}, "electron_density_of_states_mass_mₑ": 1.8, "effective_density_of_conduction_states_at_300_K_per_cm3": 5.9e+19, "conduction_bottom_at": "near k = (0.63, 0, −0.51)", "distance_to_the_next_conduction_band_eV": 2.83, "hole_mass_mₑ": 1.3, "hole_masses_by_direction_mₑ": {"along a": 0.86, "along b": 1.0, "normal to the ab plane": 6.7}, "hole_density_of_states_mass_mₑ": 5.9, "effective_density_of_valence_states_at_300_K_per_cm3": 3.6e+20, "valence_top_at": "near k = (0.11, 0.33, −0.26)", "distance_to_the_next_valence_band_eV": 0.0}, "ground_state": {"method": "r²SCAN", "program": "dft", "energy_above_hull_meV_per_atom": 0, "magnetic_order": "none"}, "run_times": {"this_property": ["r²SCAN single point with band energies, 5 runs (12 atoms, 36 k-points): from 5 s (bands at 269 k-points) to 13 s (bands at 320 k-points) on 16 vCPUs, summing to 41 s.", "r²SCAN single point with band energies (12 atoms, 36 k-points, bands at 2 k-points): 13 s on 4 vCPUs (Intel Xeon).", "BoltzTraP2, band interpolation and Boltzmann transport (12 atoms, 6 bands, 585 irreducible k-points): 8 s on 4 vCPUs (Intel Xeon).", "Together these used 12 vCPU-minutes."]}}